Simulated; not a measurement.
{"material": "amorphous SiO₂/largely crystalline HfO₂ with an oxide layer of 50% Mg and 50% Ti", "family": "dipole layers between amorphous silica and largely crystalline hafnia", "design": {"dopant": "Mg", "codopant": "Ti", "share": 50}, "added_cations_1e14_per_cm2": {"Mg": 3.63, "Ti": 3.63}, "method": "Learned potentials made this structure. NEP89 quenched the two films, and PET-MAD relaxed them, and then, with every mass set to 25 u, melted the middle of the stack at 5000 K, held it at 3200 K for 4.5 ps, cooled it to 1400 K in 9 ps and then to 100 K, and relaxed it. r²SCAN at 500 eV (PAW, Γ point, dipole correction) then relaxed it for up to 12 steps, towards 0.12 eV/Å. Atoms tagged 0 stayed where the potentials put them, and those tagged 2 moved as one body. The undoped stacks' and crystalline oxides' values were calculated beforehand in the DFT code, with the same PAW files. A threshold shift is the vacuum step of a blank, which is the same stack with a layer of HfO₂, less this stack's.", "check_against_measurements": "This method missed its check: for six elements, differences between mean shifts were 0.32 V off, where 0.25 was allowed and predicting no change gives 0.44. That supports a large change's direction, and not its size. The other quantities are unchecked. Measured with Ti alone, in other stacks: about +0.25 V for 1 nm of its oxide (Maeng et al., Applied Physics Letters 96, 082905, 2010).", "limits": "There is no silicon channel, gate metal or fixed charge, and the layer was put at the interface by hand. The potentials have no explicit long-range electrostatics. PET-MAD's energies favour large dipoles more than r²SCAN's do, so it probably exaggerates differences between layers. The slab's free faces can set its gap. The melt's height is fixed by an assumed volume for each oxide, which the added thickness mostly repeats.", "note": "This is one small glass. Its step scatters from glass to glass by 0.6 to 1.2 V, depending on the layer, so only the mean of many is a prediction. A state's shares are as the DFT code divides it among the atoms, and another division would give other shares.", "zero_of_the_shifts": "The blank only adds HfO₂ to HfO₂, which should shift nothing, yet its vacuum step lies 0.26 ± 0.05 V from that of the stack with no layer, for an unknown cause. So the zero of these shifts is unsure by about that much, and those from the blank were mostly more negative than the measured ones. This layer's mean shift is negative from the blank and positive from the stack with no layer, so the calculation doesn't show which way it moves a threshold.", "threshold_shift_of_all_cells_V": {"mean": -0.203, "standard_error": 0.084, "cells": 128, "mean_from_the_stack_with_no_layer": 0.062}, "r2SCAN": {"vacuum_step_hafnia_less_silica_eV": -1.076, "slab_gap_eV": 3.216, "highest_filled_state_shares": {"Si": 0.0, "O": 0.95, "Hf": 0.02, "Mg": 0.0, "Ti": 0.02}, "lowest_empty_state_shares": {"Si": 0.02, "O": 0.2, "Hf": 0.0, "Mg": 0.01, "Ti": 0.77}, "threshold_shift_V": -0.618, "largest_force_left_eV_per_angstrom": 0.061, "dopants": {"Mg": {"effective_coordination_number": 4.04, "oxygen_bond_angstrom": 1.994, "share_of_its_oxygens_on_Si": 0.53, "share_of_its_oxygens_on_Hf": 0.47}, "Ti": {"effective_coordination_number": 4.06, "oxygen_bond_angstrom": 1.858, "share_of_its_oxygens_on_Si": 0.6, "share_of_its_oxygens_on_Hf": 0.27}}, "Si_O_Si_bridges": 41, "oxygens_on_one_Si": 14, "O_O_bonds": 0}, "structure_from_the_learned_potentials": {"cell_angstrom": [10.5, 10.5, 28.0], "elements": "Si O O O O O Si O O O O O Si Si O Si O O O Si O O O Si O Si Si Si O O Si Si O Si Si Si O O O Si Si O Si O O Si O O O O O Si O Si O O O O Si O Si O Si O O O O O O O O O O O O O O O Hf Hf O O O O O Hf Hf Hf Hf O O O O O O O Hf O Hf Hf O Hf O Hf Hf O O O O O Hf O O O O O O Hf O O O Hf O O Hf Hf O Hf O O Hf O Hf Hf O Hf O O O O O O Hf Hf O Mg Ti Ti O Mg O Mg O O O O O O O O O Ti Ti Mg", "tags": "11011111001111111000010010000111011000100000100000101010101000101110011111122212122121211121221121222221222111211212211212111112221221221112221111111111111111111111", "positions_angstrom": [[9.604, 3.297, 10.922], [10.331, 8.552, 13.416], [5.498, 1.942, 7.578], [5.535, 7.74, 11.401], [5.287, 2.114, 11.806], [3.575, 8.055, 9.636], [2.583, 6.82, 9.248], [3.098, 5.151, 15.386], [8.62, 5.064, 6.479], [3.021, 6.167, 7.785], [2.882, 1.238, 12.015], [7.538, 5.773, 11.399], [4.925, 8.676, 10.261], [4.926, 3.526, 12.529], [3.326, 3.873, 12.48], [9.263, 7.552, 12.758], [9.476, 7.434, 11.111], [2.45, 4.68, 5.576], [6.457, 4.384, 7.807], [3.416, 8.642, 6.04], [3.221, 0.674, 7.218], [8.172, 5.966, 9.011], [1.993, 8.897, 6.835], [6.089, 3.212, 6.756], [9.928, 4.85, 10.399], [8.752, 9.887, 7.101], [2.376, 6.126, 6.27], [6.188, 8.374, 7.59], [5.011, 3.895, 5.753], [3.823, 1.713, 9.673], [2.84, 5.418, 12.106], [4.191, 1.122, 11.128], [9.232, 0.253, 5.801], [8.863, 6.066, 10.501], [0.068, 4.864, 13.363], [0.744, 7.982, 7.362], [3.233, 3.182, 7.571], [9.786, 8.64, 7.273], [1.121, 7.494, 8.893], [7.53, 5.58, 7.594], [8.826, 3.444, 6.38], [0.48, 1.343, 7.418], [0.002, 1.269, 5.859], [3.533, 9.895, 5.009], [2.672, 5.767, 10.485], [3.462, 3.5, 5.972], [7.404, 2.807, 5.908], [4.726, 8.61, 6.973], [8.807, 0.345, 8.42], [3.287, 2.171, 5.065], [3.905, 6.381, 12.854], [3.953, 1.818, 8.12], [1.4, 2.301, 13.991], [2.821, 0.724, 5.612], [10.156, 3.525, 12.473], [9.991, 2.781, 5.452], [5.674, 3.721, 13.968], [9.069, 2.975, 7.922], [6.756, 8.343, 14.356], [6.768, 6.92, 7.172], [9.789, 1.638, 8.479], [0.836, 6.633, 6.432], [2.62, 1.341, 13.614], [7.237, 9.408, 6.927], [4.729, 10.135, 10.889], [10.342, 2.14, 9.952], [8.064, 2.958, 10.793], [3.229, 7.18, 5.358], [1.272, 0.677, 5.098], [7.699, 8.016, 13.002], [5.431, 4.704, 11.527], [6.103, 8.681, 9.153], [0.792, 4.656, 18.551], [8.895, 5.002, 19.34], [7.816, 8.432, 15.545], [10.004, 5.074, 22.942], [1.947, 5.08, 22.981], [7.515, 3.332, 21.173], [2.21, 1.47, 17.648], [0.799, 10.324, 22.562], [9.083, 6.701, 17.433], [10.042, 3.324, 20.984], [1.948, 8.573, 22.981], [5.86, 6.931, 14.264], [4.749, 5.086, 22.923], [10.34, 10.162, 18.896], [3.38, 8.579, 21.446], [9.992, 3.152, 18.829], [1.6, 4.714, 16.53], [3.818, 8.619, 19.233], [4.75, 1.585, 22.924], [1.345, 6.612, 17.276], [10.041, 6.826, 20.985], [4.79, 6.831, 20.964], [8.817, 1.448, 19.38], [3.151, 3.248, 17.202], [8.632, 5.082, 21.469], [4.023, 7.247, 17.047], [8.632, 1.582, 21.469], [0.8, 6.826, 22.563], [7.517, 6.834, 21.173], [6.04, 10.334, 22.556], [4.749, 8.583, 22.92], [2.371, 8.374, 17.427], [0.801, 3.325, 22.563], [2.261, 10.326, 21.163], [4.789, 3.329, 20.968], [0.963, 8.391, 19.013], [6.578, 7.065, 17.931], [3.572, 5.131, 19.267], [6.042, 3.333, 22.556], [5.731, 3.939, 16.89], [6.495, 9.875, 17.961], [7.189, 5.084, 22.986], [3.505, 1.602, 19.285], [2.264, 3.329, 21.166], [10.004, 8.582, 22.94], [7.958, 8.461, 17.492], [6.556, 1.608, 15.984], [1.951, 1.575, 22.981], [3.825, 0.123, 17.117], [6.042, 6.833, 22.553], [6.083, 4.972, 19.148], [8.388, 3.176, 17.493], [4.814, 6.693, 18.818], [7.522, 5.184, 17.69], [9.006, 10.3, 17.376], [3.381, 1.578, 21.449], [7.192, 1.585, 22.991], [7.514, 10.335, 21.174], [4.767, 3.485, 18.696], [7.189, 8.585, 22.987], [3.38, 5.081, 21.449], [4.843, 10.488, 18.86], [2.261, 6.829, 21.162], [8.632, 8.584, 21.467], [8.919, 8.593, 19.355], [0.834, 1.529, 19.105], [2.225, 10.292, 13.88], [4.788, 10.332, 20.968], [10.009, 1.576, 22.937], [10.04, 10.322, 20.982], [10.452, 6.561, 18.852], [7.552, 1.248, 17.682], [5.691, 9.508, 14.351], [6.818, 4.222, 10.301], [5.932, 6.402, 12.439], [0.875, 9.438, 14.635], [1.383, 5.577, 12.748], [4.253, 3.59, 15.497], [0.602, 2.656, 16.785], [5.057, 0.432, 15.409], [5.978, 1.757, 18.85], [3.864, 1.77, 14.563], [10.378, 0.441, 15.071], [1.272, 10.185, 17.29], [2.086, 8.264, 15.416], [8.646, 2.641, 14.625], [9.446, 6.038, 13.332], [0.29, 4.455, 14.935], [7.686, 5.008, 15.678], [7.136, 3.387, 15.28], [10.387, 2.246, 15.017], [3.821, 6.921, 14.943]]}, "structure_after_r2SCAN": {"cell_angstrom": [10.5, 10.5, 28.0], "elements": "Si O O O O O Si O O O O O Si Si O Si O O O Si O O O Si O Si Si Si O O Si Si O Si Si Si O O O Si Si O Si O O Si O O O O O Si O Si O O O O Si O Si O Si O O O O O O O O O O O O O O O Hf Hf O O O O O Hf Hf Hf Hf O O O O O O O Hf O Hf Hf O Hf O Hf Hf O O O O O Hf O O O O O O Hf O O O Hf O O Hf Hf O Hf O O Hf O Hf Hf O Hf O O O O O O Hf Hf O Mg Ti Ti O Mg O Mg O O O O O O O O O Ti Ti Mg", "tags": "11011111001111111000010010000111011000100000100000101010101000101110011111122212122121211121221121222221222111211212211212111112221221221112221111111111111111111111", "positions_angstrom": [[9.452, 3.031, 10.914], [10.08, 8.047, 13.617], [5.498, 1.942, 7.578], [5.34, 7.461, 11.41], [5.07, 1.737, 11.863], [3.503, 7.884, 9.643], [2.476, 6.704, 9.251], [2.813, 4.43, 15.319], [8.62, 5.064, 6.479], [3.021, 6.167, 7.785], [2.667, 0.721, 11.93], [7.286, 5.5, 11.09], [4.876, 8.442, 10.248], [4.648, 3.153, 12.509], [3.067, 3.501, 12.262], [9.053, 7.118, 12.83], [9.358, 7.111, 11.216], [2.45, 4.68, 5.576], [6.457, 4.384, 7.807], [3.416, 8.642, 6.04], [3.221, 0.674, 7.218], [8.369, 6.05, 8.867], [1.993, 8.897, 6.835], [6.089, 3.212, 6.756], [9.728, 4.582, 10.421], [8.752, 9.887, 7.101], [2.376, 6.126, 6.27], [6.188, 8.374, 7.59], [5.011, 3.895, 5.753], [3.766, 1.604, 9.665], [2.575, 5.073, 12.019], [4.006, 0.824, 11.072], [9.232, 0.253, 5.801], [8.731, 5.851, 10.426], [-0.159, 4.452, 13.378], [0.744, 7.982, 7.362], [3.233, 3.182, 7.571], [9.786, 8.64, 7.273], [1.06, 7.446, 8.887], [7.53, 5.58, 7.594], [8.826, 3.444, 6.38], [0.48, 1.343, 7.418], [0.002, 1.269, 5.859], [3.533, 9.895, 5.009], [2.443, 5.578, 10.435], [3.462, 3.5, 5.972], [7.404, 2.807, 5.908], [4.726, 8.61, 6.973], [8.807, 0.345, 8.42], [3.287, 2.171, 5.065], [3.689, 5.949, 12.798], [3.953, 1.818, 8.12], [1.121, 1.728, 13.858], [2.821, 0.724, 5.612], [9.947, 3.148, 12.47], [9.991, 2.781, 5.452], [5.312, 3.207, 13.982], [9.069, 2.975, 7.922], [6.525, 7.72, 14.317], [6.768, 6.92, 7.172], [9.789, 1.638, 8.479], [0.836, 6.633, 6.432], [2.332, 0.739, 13.524], [7.237, 9.408, 6.927], [4.668, 9.916, 10.797], [10.344, 2.017, 9.956], [7.946, 2.599, 10.705], [3.229, 7.18, 5.358], [1.272, 0.677, 5.098], [7.479, 7.579, 12.955], [5.304, 4.282, 11.54], [6.084, 8.506, 9.177], [0.458, 3.878, 18.497], [8.554, 4.145, 19.235], [7.586, 7.709, 15.491], [9.641, 4.207, 22.825], [1.584, 4.213, 22.864], [7.152, 2.465, 21.056], [1.882, 0.672, 17.481], [0.436, 9.457, 22.445], [8.744, 5.873, 17.357], [9.678, 2.456, 20.868], [1.585, 7.706, 22.864], [5.738, 6.254, 14.141], [4.385, 4.219, 22.806], [9.982, 9.351, 18.778], [3.016, 7.712, 21.33], [9.675, 2.339, 18.701], [1.342, 3.969, 16.489], [3.47, 7.777, 19.125], [4.387, 0.718, 22.808], [1.032, 5.848, 17.199], [9.678, 5.959, 20.868], [4.426, 5.964, 20.847], [8.483, 0.617, 19.257], [2.862, 2.434, 17.122], [8.269, 4.214, 21.352], [3.72, 6.436, 16.954], [8.268, 0.715, 21.352], [0.436, 5.959, 22.446], [7.154, 5.966, 21.056], [5.676, 9.467, 22.44], [4.385, 7.716, 22.804], [2.079, 7.578, 17.328], [0.437, 2.458, 22.447], [1.898, 9.459, 21.046], [4.425, 2.462, 20.851], [0.63, 7.638, 18.89], [6.232, 6.214, 17.842], [3.221, 4.28, 19.143], [5.678, 2.466, 22.439], [5.434, 3.128, 16.841], [6.15, 9.046, 17.852], [6.825, 4.216, 22.869], [3.139, 0.739, 19.162], [1.9, 2.462, 21.049], [9.641, 7.715, 22.824], [7.602, 7.617, 17.43], [6.276, 0.843, 15.841], [1.587, 0.708, 22.864], [3.482, -0.686, 17.003], [5.678, 5.966, 22.436], [5.74, 4.128, 19.094], [8.099, 2.337, 17.359], [4.469, 5.836, 18.721], [7.183, 4.348, 17.63], [8.665, 9.463, 17.276], [3.017, 0.711, 21.332], [6.828, 0.718, 22.874], [7.15, 9.468, 21.058], [4.444, 2.634, 18.616], [6.825, 7.718, 22.87], [3.016, 4.214, 21.332], [4.5, 9.65, 18.746], [1.897, 5.962, 21.045], [8.268, 7.717, 21.35], [8.584, 7.747, 19.252], [0.501, 0.68, 18.921], [1.933, 9.705, 13.853], [4.424, 9.465, 20.851], [9.645, 0.708, 22.82], [9.676, 9.455, 20.865], [10.114, 5.773, 18.756], [7.223, 0.424, 17.546], [5.378, 8.79, 14.358], [6.645, 3.811, 10.256], [5.725, 6.006, 12.307], [0.666, 8.889, 14.804], [1.146, 5.19, 12.748], [3.966, 2.886, 15.459], [0.328, 1.977, 16.671], [4.704, -0.262, 15.321], [5.638, 0.907, 18.72], [3.561, 1.131, 14.506], [10.08, -0.07, 15.013], [0.909, 9.365, 16.999], [1.904, 7.566, 15.326], [8.331, 2.02, 14.402], [9.169, 5.576, 13.346], [0.025, 3.914, 14.907], [7.374, 4.25, 15.624], [6.832, 2.652, 15.158], [10.08, 1.683, 14.862], [3.537, 6.229, 14.867]]}, "run_times": ["melt and quench of 2 cells with the learned potential PET-MAD, 64 runs (164 atoms): 3,174 to 5,339 s each on 4 vCPUs (AMD EPYC, Intel Xeon).", "r²SCAN relaxation, 128 runs (164 atoms): 105 to 850 s each on 16 vCPUs (AMD EPYC, Intel Xeon).", "HSE06 single point, 4 runs (164 atoms): 424 to 1,184 s each on 16 vCPUs (AMD EPYC, Intel Xeon)."]}